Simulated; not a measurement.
{"formula": "BaAgAs", "space_group": "P6_3/mmc", "property": "core-level binding energy in X-ray photoemission", "of": {"line": "Ba 3d5/2"}, "method": {"name": "HSE06 without the valence electrons' spin–orbit coupling, with a core electron taken out of one atom in a supercell of 54 atoms, and the valence electrons relaxed (ΔSCF)", "program": "dft", "known_error": "In our tests without moments, this calculation in HSE06 put 15 measured lines of elements past Ti too low by 0.4 to 2.8 eV, and in our runs it put the 3d lines of Ba and Cs about 5 eV below estimates that add r²SCAN's shift to the metal's measured line, so only differences between one element's crystals should be set against measurements."}, "notes": ["The hole leaves the supercell charged. The DFT code adds 0.15 eV for its periodic images, with the electrons' permittivity of 8.3 to 14.7 that it gives in r²SCAN.", "Counted from the valence band's top, an energy tells as much of that top as of the atom's charge, and a spectrum that is counted from the Fermi level would lie higher.", "The energies are the calculation's own, with no measured line to set their scale. In the supercell, the DFT code's search for a lower state of the electrons was off. Satellites, vibrations and surfaces are left out."], "caution": "The crystal's structure or ground state is in some doubt; see the notes after the results.", "values": {"binding_energy_from_the_valence_band_top_eV": 776.07, "counted_from": "the valence band's top"}, "structure": {"cell": {"a": 4.608, "c": 8.907}, "sites": [["Ba", "2a", 0, 0, 0], ["Ag", "2c", "1/3", "2/3", 0.25], ["As", "2d", "1/3", "2/3", 0.75]], "relaxed_in": "r²SCAN+rVV10", "starting_structure": "a measured one from the Crystallography Open Database"}, "ground_state": {"method": "r²SCAN+rVV10", "program": "dft", "energy_above_hull_meV_per_atom": 0, "magnetic_order": "none"}, "notes_on_the_results": {"notes": ["The same calculation in plain r²SCAN gives 779.08 eV. Part of that difference is the core's own, and alike in all of the element's crystals.", "The remaining notes are on the crystal's structure and ground state.", "In r²SCAN+rVV10, a gap as narrow as this crystal's is often half the real one, or less."]}, "run_times": {"this_property": ["HSE06 single point (6 atoms, 54 k-points): 53 s on 16 vCPUs (AMD EPYC).", "r²SCAN DFPT permittivity and Born charges with their ground state (6 atoms, 256 k-points, 1,024-point non-uniform k-mesh for the field's response in a reduced basis): 85 s on 16 vCPUs (AMD EPYC).", "pydefect, image-charge correction: 2 s on 4 vCPUs (AMD EPYC).", "HSE06 ΔSCF core-level binding energy from a ground state and a spin-polarised core-hole run (54 atoms, 6 k-points): 40 min on 32 vCPUs (Intel Xeon).", "r²SCAN+rVV10 single point (6 atoms, 54 k-points): 8 s on 4 vCPUs (Intel Xeon).", "r²SCAN single point (6 atoms, 54 k-points): 3 s on 4 vCPUs (AMD EPYC).", "r²SCAN ΔSCF core-level binding energy from a ground state and a spin-polarised core-hole run (54 atoms, 6 k-points): 11 min on 16 vCPUs (Intel Xeon).", "Together these used 25 vCPU-hours."]}}